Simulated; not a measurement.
{"formula": "BaRhIrGa2", "space_group": "P4/nmm", "property": "relaxed structure and formation energy", "method": {"name": "r²SCAN", "program": "our DFT code", "known_error": "On alloys and other crystals with few anions or none in our tests, it missed measured formation enthalpies by 0.05 eV per atom and volumes by 1.5% on average. Its competing phases and elements may have used any of our builds. Put on one zero, their energies agreed within 0.13 meV per atom in nine of ten, but about one magnetic run in fifty ended in another state."}, "notes": ["A learned potential took the relaxation's first steps, and DFT finished it. No distortion of lower symmetry was looked for, except any that an order of spins or orbitals brings, so the crystal may be unstable against one.", "The values with spin–orbit coupling rest on a further run, with no atom moved. All the others leave it out. In our tests on six compounds, our DFT code and VASP differed by 0.01 eV per atom on average in the coupling's effect on the formation energy.", "The hull is built from a list of measured and predicted phases of these elements, in the same method. Most of those were relaxed by a learned potential and then loosely by DFT, which in a few left the potential's cell as it was.", "In our tests the cohesive energies of 22 transition metals missed by 0.4 eV per atom on average, and a compound carries its elements' errors in proportion.", "The states at the Fermi level are averaged over about 0.1 eV.", "A label such as Ga1 counts that element's sites, in the structure's order.", "The formation energy is relative to bcc Ba, fcc Rh, fcc Ir and α-Ga.", "Our list of phases has no other structure of this formula, so none was compared."], "structure": {"origin_choice": 2, "cell": {"a": 4.429, "c": 10.251}, "sites": [["Ba", "2c", 0.25, 0.25, 0.2414], ["Rh", "2a", 0.75, 0.25, 0], ["Ir", "2c", 0.25, 0.25, 0.623], ["Ga", "2b", 0.75, 0.25, 0.5], ["Ga", "2c", 0.25, 0.25, 0.8829]], "relaxed_in": "r²SCAN", "before_relaxation": {"source": "a calculated one from the Open Quantum Materials Database", "space_group": "P4/nmm", "origin_choice": 2, "cell": {"a": 4.459, "c": 10.356}, "sites": [["Ba", "2c", 0.25, 0.25, 0.2419], ["Rh", "2a", 0.75, 0.25, 0], ["Ir", "2c", 0.25, 0.25, 0.6238], ["Ga", "2b", 0.75, 0.25, 0.5], ["Ga", "2c", 0.25, 0.25, 0.8815]]}}, "values": {"formation_energy_eV_per_atom": -0.601, "energy_above_hull_meV_per_atom": 97, "cohesive_energy_eV_per_atom": 4.66, "band_gap_eV": 0.0, "states_at_fermi_level_per_eV_per_atom": 0.42, "unenhanced_sommerfeld_coefficient_mJ_per_K2_per_mol_of_atoms": 1.0, "density_g_per_cm3": 9.45, "volume_Å3_per_atom": 20.11, "magnetic_order": "none", "formation_energy_with_spin_orbit_eV_per_atom": -0.588, "band_gap_with_spin_orbit_eV": 0.0, "states_at_fermi_level_with_spin_orbit_per_eV_per_atom": 0.39, "dimensions_of_bonding": 3, "is_polar": false, "nearest_neighbours_Å": {"Rh–Ga": 2.52, "Ir–Ga": 2.55, "Ba–Rh": 3.32}, "neighbours": {"Ba": "4 Rh at 3.32 Å, 8 Ga (4 at 3.38 and 4 at 3.45 Å) and 4 Ir at 3.43 Å", "Rh": "4 Ga at 2.52 Å, 4 Rh at 3.13 Å and 4 Ba at 3.32 Å", "Ir": "5 Ga (4 at 2.55 and 1 at 2.66 Å) and 4 Ba at 3.43 Å", "Ga1": "4 Ir at 2.55 Å, 4 Ga at 3.13 Å and 4 Ba at 3.45 Å", "Ga2": "4 Rh at 2.52 Å, 1 Ir at 2.66 Å and 4 Ba at 3.38 Å"}, "lowest_mixture_of_other_formulas": [{"formula": "BaIr2Ga2", "space_group": "Fddd", "share_of_atoms": 0.5, "formation_energy_eV_per_atom": -0.648, "structure_is_from": "OQMD"}, {"formula": "BaRh2Ga2", "space_group": "Fddd", "share_of_atoms": 0.5, "formation_energy_eV_per_atom": -0.747, "structure_is_by_analogy": true}], "energy_above_that_mixture_meV_per_atom": 97}, "notes_on_the_results": {"notes": ["No lower state came from starting with parallel or opposed spins."]}, "run_times": {"relaxation_and_ground_state": ["The learned potential PET-MAD, first guess at the structure, which DFT may not use (10 atoms): 17 s on 4 vCPUs (AMD EPYC).", "Our DFT code, r²SCAN single point, 8 runs (10 atoms): from 9 s (196 k-points, light settings) to 24 s (192 k-points, spin-polarised, light settings) on 4 vCPUs, summing to 2.3 min.", "Our DFT code, r²SCAN single point, 4 runs (20 atoms, spin-polarised, light settings): from 17 s (98 k-points) to 40 s (96 k-points) on 16 vCPUs (Intel Xeon), summing to 1.7 min.", "Our DFT code, r²SCAN relaxation (10 atoms, 196 k-points, 6 steps): 7 s on 16 vCPUs (AMD EPYC).", "Our DFT code, r²SCAN single point with band energies (10 atoms, 256 k-points, bands at 115 k-points): 16 s on 16 vCPUs (Intel Xeon).", "Our DFT code, r²SCAN single point with density of states (10 atoms, 147 k-points, 1,176-point k-mesh for the density of states): 9 s on 16 vCPUs (Intel Xeon).", "Our DFT code, r²SCAN+SOC single point with density of states (10 atoms, 147 k-points, 1,176-point k-mesh for the density of states): 46 s on 16 vCPUs (Intel Xeon).", "Together these used 59 vCPU-minutes."]}}